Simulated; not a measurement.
{"formula": "Ba4B11O20F", "space_group": "Cmc2_1", "property": "relaxed structure and ground state", "method": {"name": "r²SCAN+rVV10", "program": "dft", "in_general": "The crystal is relaxed with density functional theory in a plane-wave PAW code, using r²SCAN+rVV10, with spin. That is r²SCAN, a meta-GGA functional, with the nonlocal rVV10 term for dispersion forces. DFT starts from a learned potential's guess (PET-MAD or PET-OMat) where that lies near the starting structure, and from the starting structure too where the guess goes far. A few collinear magnetic orders are tried wherever a moment survives, and the relaxation keeps the starting symmetry unless such an order lowers it. All this is at 0 K, for perfectly ordered crystals, without zero-point energy, spin–orbit coupling or a Hubbard U."}, "structure": {"cell": {"a": 18.76, "b": 10.65, "c": 8.59}, "sites": [["Ba", "4a", 0, 0.0866, 0], ["Ba", "4a", 0, 0.3252, 0.3793], ["Ba", "8b", 0.1728, 0.2531, 0.7143], ["B", "4a", 0, 0.3321, 0.7906], ["B", "8b", 0.0653, 0.4217, 0.023], ["B", "8b", 0.1477, 0.2557, 0.1129], ["B", "8b", 0.1623, 0.1008, 0.3249], ["B", "8b", 0.1787, 0.0325, 0.0587], ["B", "8b", 0.1906, 0.4699, 0.0378], ["O", "4a", 0, 0.241, 0.682], ["O", "4a", 0, 0.4814, 0.0677], ["O", "8b", 0.0632, 0.3753, 0.8582], ["O", "8b", 0.0798, 0.3164, 0.1252], ["O", "8b", 0.123, 0.4828, 0.5315], ["O", "8b", 0.141, 0.1447, 0.0126], ["O", "8b", 0.1515, 0.0803, 0.4798], ["O", "8b", 0.1656, 0.0019, 0.2247], ["O", "8b", 0.1714, 0.2208, 0.2726], ["O", "8b", 0.203, 0.3424, 0.0467], ["O", "8b", 0.2448, 0.445, 0.5347], ["F", "4a", 0, 0.0883, 0.2981]], "relaxed_in": "r²SCAN+rVV10", "starting_structure": "a measured one from the Crystallography Open Database", "before_relaxation": {"space_group": "Cmc2_1", "cell": {"a": 18.811, "b": 10.715, "c": 8.603}, "sites": [["Ba", "4a", 0, 0.0865, 0], ["Ba", "4a", 0, 0.3266, 0.3717], ["Ba", "8b", 0.1743, 0.2508, 0.7132], ["B", "4a", 0, 0.3301, 0.7835], ["B", "8b", 0.0645, 0.4166, 0.0134], ["B", "8b", 0.1469, 0.2542, 0.1118], ["B", "8b", 0.1617, 0.0993, 0.3238], ["B", "8b", 0.1805, 0.0322, 0.059], ["B", "8b", 0.1903, 0.4664, 0.0361], ["O", "4a", 0, 0.2413, 0.6697], ["O", "4a", 0, 0.4785, 0.0554], ["O", "8b", 0.0621, 0.3686, 0.8509], ["O", "8b", 0.079, 0.3133, 0.1162], ["O", "8b", 0.1223, 0.4896, 0.5211], ["O", "8b", 0.143, 0.1431, 0.0106], ["O", "8b", 0.1534, 0.0794, 0.4788], ["O", "8b", 0.1665, 0.0025, 0.2238], ["O", "8b", 0.168, 0.2201, 0.2725], ["O", "8b", 0.2033, 0.3413, 0.0495], ["O", "8b", 0.2431, 0.4474, 0.5357], ["F", "4a", 0, 0.0881, 0.2976]]}}, "values": {"volume_Å3_per_atom": 11.92, "density_g_per_cm3": 3.9, "formation_energy_eV_per_atom": -2.939, "cohesive_energy_eV_per_atom": 6.72, "band_gap_eV": 5.54, "least_direct_gap_eV": 5.55, "magnetic_order": "none"}, "measured": ["Measured at an unlisted temperature: a = 18.811 Å, b = 10.715 Å and c = 8.603 Å (Wu et al., Journal of the American Chemical Society, 2013; COD 4119492). The relaxed volume is 1.0% smaller. In the measured cell, the relaxed fractional coordinates put every atom within 0.10 Å of its measured place."], "notes_on_the_results": {"notes": ["Relaxed Ba₄B₁₁O₂₀F: space group Cmc2_1, 72 atoms in the primitive cell, 11.92 Å³ per atom, 3.90 g/cm³", "Neighbours: Ba1 has 2 F at 2.54 and 2.56 Å and 5 O (2 at 2.72, 2 at 3.06 and 1 at 3.19 Å) [2 more O at 3.36 Å]. Ba2 has 1 F at 2.62 Å and 7 O (4 at 2.62 to 2.75 and 3 at 3.14 to 3.15 Å) [2 more O at 3.41 Å]. Ba3 has 10 O at 2.72 to 3.26 Å [2 more O at 3.80 to 3.81 Å]. B1, B4 and B6 have 3 O at 1.35 to 1.40 Å. B2, B3 and B5 have 4 O at 1.43 to 1.50 Å. O1 has 1 B at 1.35 Å and 4 Ba (1 at 2.75, 1 at 3.19 and 2 at 3.26 Å). O2, O3, O7, O8 and O11 have 2 B at 1.36 to 1.50 Å (116 to 128° apart) and 1 Ba at 2.62 to 2.90 Å. O4 has 2 B at 1.43 and 1.45 Å (118° apart) and 2 Ba at 2.65 and 3.06 Å. O5 and O10 have 2 B at 1.37 to 1.50 Å (115 to 121° apart) and 2 Ba at 2.92 to 3.14 Å. O6 has 2 B at 1.44 and 1.47 Å (118° apart) and 2 Ba at 2.72 and 2.87 Å. O9 has 2 B at 1.37 and 1.49 Å (120° apart) and 1 Ba at 2.98 Å. F has 3 Ba (1 at 2.54, 1 at 2.56 and 1 at 2.62 Å). The shortest Ba–B distance is 3.17 Å.", "DFT ends in this structure both from the starting structure and from a learned potential's guess.", "Formation energy: −2.939 eV per atom, from bcc Ba (space group Im-3m), α-rhombohedral B (space group R-3m), O₂ molecules and F₂ molecules.", "Magnetism: no moments survive from a start with parallel spins.", "Band gap (r²SCAN+rVV10): 5.54 eV, indirect, from a point near k = (0, 0, 0.33) to Γ. At their nearest, the two edges' k-points lie 0.24 Å⁻¹ apart. The least direct gap is 5.55 eV, at Γ. Here k is in the reciprocal axes of the conventional cell."]}, "run_times": {"this_calculation": ["The learned potential PET-MAD, first guess at the structure, which DFT may not use (72 atoms): 32 s on 4 vCPUs (AMD EPYC).", "r²SCAN+rVV10 single point, 3 runs (72 atoms): from 26 s to 41 s (both of those: 16 k-points, spin-polarised) on 16 vCPUs, summing to 95 s.", "r²SCAN+rVV10 relaxation, 2 runs (72 atoms, 7 steps): 24 s (16 k-points) and 31 s (8 k-points) on 16 vCPUs (AMD EPYC).", "r²SCAN+rVV10 single point with band energies, 2 runs (72 atoms, 16 k-points): 60 s (bands at 11 k-points) and 1.9 min (bands at 40 k-points) on 16 vCPUs.", "Together these used 88 vCPU-minutes."]}}